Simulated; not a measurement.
{"formula": "Fe2NbGa", "space_group": "P4/mmm", "property": "optical response and colour of a metal", "method": {"name": "r²SCAN", "program": "dft", "known_error": "In our tests on 21 metals, its reflectance near 633 nm missed the measured one by 4 percentage points in the median, but by 19 to 28 in copper, TiN and AuAl₂, and in an earlier test by 38 in VN."}, "notes": ["The spectrum is that of independent particles, without local fields or spin–orbit coupling. The free electrons' damping isn't calculated, but taken as 0.1 eV. The transitions between bands are smeared by 0.1 eV, and their lifetimes, which would smooth peaks and dips, are left out.", "A reflectance is a flat surface's at normal incidence, and the colour is that of its mirror reflection in daylight. They and ε are means over polarisations. The film is free-standing and has that mean ε, and the sunlight is AM1.5G. The sphere is far smaller than the wavelength, and a value for a range is a mean over photon energy.", "These are the figures of the magnetic order that is given, and can change much with that order. The plasma energy and colour can be far off if the moments are false.", "The lowest plasmon is taken as the first energy at which ε₁ rises through zero with an ε₂ under 2, or under 5 if that zero is sharp. The strongest peak of energy loss can lie far higher. Over 8 eV ε₁ often grazes zero, so the plasmon can be many eV wide, and another zero could have counted. Its energy hasn't been tested against measurement.", "The remaining notes are on the crystal's structure and ground state.", "r²SCAN puts the magnetic metals Cr, Fe and Co too low in energy beside many of their compounds, so one that has been made can seem unstable, most of all where that element is among its competing phases.", "r²SCAN can give a metal moments that are too large, or that the real one lacks, and can choose the wrong order."], "caution": "The crystal's structure or ground state is in some doubt; see the notes after the results.", "values": {"unscreened_plasma_energy_of_free_electrons_eV": 2.56, "least_unscreened_plasma_energy_over_polarisations_eV": 2.23, "polarisation_of_plasmon_and_onset": "along c", "lowest_plasmon_eV": 19.73, "interband_onset_eV": null, "reflectance_percent": {"450 nm": 56, "550 nm": 60, "633 nm": 59, "650 nm": 60}, "permittivity_at_633_nm": {"ε1": 5.8, "ε2": 31}, "interband_ε2": {"0.5 eV": 38, "0.75 eV": 37, "1 eV": 40, "1.25 eV": 30, "1.5 eV": 37, "2 eV": 31, "3 eV": 20, "5 eV": 10}, "colour_CIELAB": {"L*": 81, "a*": -1, "b*": 3, "C*": 4}, "sunlight_absorbed_by_an_opaque_piece_percent": 41, "daylight_through_a_10_nm_film_percent": 14, "width_of_hyperbolic_range_eV": 0.0, "absorption_of_a_small_sphere_in_water_um2_per_um3": {"400 to 700 nm": 11, "700 to 1350 nm": 3.0}, "mean_interband_ε2_from_800_to_2500_nm": 36}, "structure": {"cell": {"a": 4.15, "c": 3.168}, "sites": [["Fe", "2e", 0, 0.5, 0.5], ["Nb", "1a", 0, 0, 0], ["Ga", "1c", 0.5, 0.5, 0]], "relaxed_in": "r²SCAN", "starting_structure": "a calculated one from the Open Quantum Materials Database"}, "ground_state": {"method": "r²SCAN", "program": "dft", "energy_above_hull_meV_per_atom": 131, "magnetic_order": "antiferromagnetic"}, "notes_on_the_results": {"notes": ["The free electrons' plasma energy is 2.56 eV (2.2 across c and 3.1 along c). The plasmon is given for light polarised along c, where the crystal conducts best. That polarisation's ε₁ first rises through zero at 0.55 eV, but with an ε₂ of 37 that is too damped to count as a plasmon. The lowest zero that is sharp, or has little loss, is the plasmon at 19.73 eV.", "Up to 8 eV, the mean ε₂ of the transitions between bands has a local peak of 37 at 1.6 eV. For light polarised along c, the ε₂ of the transitions between bands is already over 1 at 0.3 eV, the lowest energy that is looked at, so no onset is given. A clear window, in which it stays under 1 just above the plasmon, is looked for only where the plasmon lies under 5 eV.", "At 633 nm, by axis, ε is −0.98 + 28i across c and 19 + 37i along c.", "The absorption of a small sphere of it in water has no strong, clear peak between 0.5 and 5 eV, but rises to 50 μm² per μm³ by 5 eV. The sphere's plasmon needs ε₁ near −3.5 and a small ε₂.", "From 3.07 eV to 3.32 eV, ε₁ is negative for one polarisation and positive for another, and that is the widest of several such stretches. But to count as hyperbolic it has to be larger in size than ε₂ in both, and no such range is 0.05 eV wide. Within that stretch it comes nearest at 3.20 eV, where ε is 1.6 + 16i across c and −7.2 + 22i along c.", "The remaining notes are on the crystal's structure and ground state.", "Another structure of this formula, one from the Materials Project in space group Fm-3m, lies 40 meV per atom below the crystal."]}, "run_times": {"this_property": ["r²SCAN single point with independent-particle optics (8 atoms, 810 k-points, 405-point k-mesh for the optics, 124 bands, k·p interpolation between the k-points, spin-polarised): 4.5 min on 4 vCPUs (Intel Xeon)."]}}